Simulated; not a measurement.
{"formula": "Sc3Au", "space_group": "Pnma", "property": "electric field gradients and quadrupole couplings", "method": {"name": "r²SCAN", "program": "dft", "known_error": "These runs use's own PAW data, which differ from the ground state's."}, "notes": ["The gradients are for atoms at rest. Vzz is the tensor's principal value of largest size. A coupling is the size of eQVzz/h, for the isotope's tabulated quadrupole moment Q (Stone, IAEA, INDC(NDS)-0833, 2021). A site's number counts its element's sites in the structure's order.", "Spin–orbit coupling is left out, which can move the gradients at and beside Au. In our tests it moved some heavy elements' by next to nothing, and Bi's in Bi₂Se₃ by over half."], "caution": "Some of these results are doubtful; see the notes after them.", "structure": {"cell": {"a": 6.299, "b": 8.869, "c": 6.291}, "sites": [["Sc", "4c", 0.0091, 0.25, 0.0927], ["Sc", "8d", 0.221, 0.0492, 0.721], ["Au", "4c", 0.4585, 0.25, 0.987]], "relaxed_in": "r²SCAN", "starting_structure": "a calculated one from the Alexandria database"}, "values": {"sites": {"Sc1": {"Vzz_1e21_V_per_m2": -2.56, "asymmetry": 0.93, "isotope": "45Sc", "quadrupole_coupling_size_MHz": 13.6, "highest_NQR_line_MHz": 2.65}, "Sc2": {"Vzz_1e21_V_per_m2": 2.44, "asymmetry": 0.7, "isotope": "45Sc", "quadrupole_coupling_size_MHz": 13.0, "highest_NQR_line_MHz": 2.64}, "Au": {"Vzz_1e21_V_per_m2": 8.18, "asymmetry": 0.26, "Vzz_axis": "at 23° to its shortest bond (to Sc)", "isotope": "197Au", "quadrupole_coupling_size_MHz": 108, "highest_NQR_line_MHz": 54.7}}}, "ground_state": {"method": "r²SCAN", "program": "dft", "energy_above_hull_meV_per_atom": 30, "magnetic_order": null}, "notes_on_the_results": {"notes": ["By Löwdin's projections in the DFT code, Au's d orbitals hold 9.49 electrons, and dxy + dx²−y² − (dxz + dyz)/2 − dz² is 0.00, with z along the axis of Vzz. These counts move charge from anions to cations, so they compare only between sites with like neighbours, and to about 0.03 electron. A positive imbalance makes Vzz more positive, but uneven p orbitals, which aren't counted, often outweigh it.", "The gradient at Au is less sure than the known error says. Those of linear gold(I) were 11 to 38% too small, and those of square-planar gold(III) up to 1.9 mm/s off, most of all where the measured one is near zero.", "At Sc1 and Sc2, a coarser mesh of k-points may change the gradient by up to a quarter, or by 0.04 × 10²¹ V/m² where it is small.", "Where the asymmetry is near 1, Vzz's sign and axis say little."]}, "run_times": {"this_property": ["r²SCAN single point with electric field gradients (16 atoms, 490 k-points): 3.5 min on 4 vCPUs (Intel Xeon).", "r²SCAN single point with electric field gradients on a coarser k-mesh as a check (16 atoms, 240 k-points): 1.9 min on 4 vCPUs (Intel Xeon).", "r²SCAN single point (16 atoms, 240 k-points): 24 s on 16 vCPUs (AMD EPYC).", "Together these used 28 vCPU-minutes."]}}